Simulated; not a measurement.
{"formula": "Rb4Hf5O12", "space_group": "P-3m1", "property": "orbital make-up of the electronic states", "method": {"name": "r²SCAN, with Löwdin's projections of the states", "program": "our DFT code", "known_error": "In our tests on 61 crystals, our DFT code and VASP agreed within 0.05 eV on a centre and 1 point on a share nine times in ten, but another choice of orbitals often changes a share by 10 to 60% of itself, and typically moves a centre by 0.1 eV, or by 0.3 for an early metal's d and 0.7 for a metal's p."}, "notes": ["Our DFT code projects the states on free atoms' orbitals, made orthogonal by Löwdin's method, and our own script averages over energy, so counts and shares are approximate.", "A shell's centre is the mean energy of the middle 80% of its filled states, over all its element's atoms, and its marks are the means around their 10% and 90% points. Its count includes its share of the bonds, so a formally empty shell has one too.", "What a shell has below the lowest energy that is counted, as in the 2s bands of N, O and F, is left out, so its count can be short.", "Energies are from the valence-band top, and states are counted down to −12 eV, or −17 for Rb 4p. A shell may have gaps between its marks, so its centre is a mean and needn't be a level. Weight in a distant band can pull a mark far out, and the centre too.", "The shares of the highest filled and the lowest empty state are means over any states that are degenerate with them. Those within 0.3 eV can differ, since a flatter band nearby can outweigh that state.", "The rest of the states lies in shells that aren't named, such as most elements' outer s, or in no orbital, as between the atoms. Most metals' empty p shells aren't projected on, so their neighbours' counts and shares take in part of that weight.", "These states are calculated without spin–orbit coupling, which would split Hf 5d and Rb 4p.", "The remaining notes are on the crystal's structure and ground state.", "The gap in r²SCAN is typically 20 to 30% too narrow, by our tests."], "values": {"filled_shells": {"Rb 4p": {"electrons_per_atom": 5.9, "centre_eV": -8.97, "lower_mark_eV": -9.5, "upper_mark_eV": -8.1}, "Hf 5d": {"electrons_per_atom": 1.8, "centre_eV": -2.98, "lower_mark_eV": -5.0, "upper_mark_eV": -1.5}, "O 2p": {"electrons_per_atom": 5.0, "centre_eV": -2.1, "lower_mark_eV": -4.0, "upper_mark_eV": -0.6}}, "shares_within_0.3_eV_of_the_valence_band_top_percent": {"O 2p": 97, "Hf 5d": 1, "the rest": 2}, "shares_within_0.3_eV_of_the_conduction_band_bottom_percent": {"Hf 5d": 73, "O 2p": 14, "the rest": 14}, "shares_of_the_highest_filled_state_percent": {"O 2p": 99, "the rest": 1}, "shares_of_the_lowest_empty_state_percent": {"Hf 5d": 70, "O 2p": 13, "the rest": 17}}, "structure": {"cell": {"a": 5.85, "c": 10.396}, "sites": [["Rb", "2c", 0, 0, 0.3324], ["Rb", "2d", "1/3", "2/3", 0.1207], ["Hf", "1a", 0, 0, 0], ["Hf", "2d", "1/3", "2/3", 0.4772], ["Hf", "2d", "1/3", "2/3", 0.7853], ["O", "6i", 0.1655, 0.8345, 0.8793], ["O", "6i", 0.49, 0.51, 0.6218]], "relaxed_in": "r²SCAN", "starting_structure": "a calculated one from the Open Quantum Materials Database"}, "ground_state": {"method": "r²SCAN", "program": "our DFT code", "energy_above_hull_meV_per_atom": 0, "magnetic_order": "none"}, "notes_on_the_results": {"notes": ["The highest energy at which Rb 4p holds most of the states is −8.51 eV, and the next band begins 3.45 eV above that."]}, "run_times": {"this_property": ["Our DFT code, r²SCAN single point with density of states (21 atoms, 75 k-points, 726-point k-mesh for the density of states): 56 s on 16 vCPUs (Intel Xeon)."]}}